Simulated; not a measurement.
{"formula": "Zr5Ga", "space_group": "P4/mmm", "property": "electric field gradients and quadrupole couplings", "method": {"name": "r²SCAN", "program": "dft", "known_error": "In our tests on 74 crystals, 83 quadrupole couplings of various elements lay typically 10% from the measured ones, and within 25% four times in five, though small ones can be far off."}, "notes": ["The gradients are for atoms at rest. Vzz is the tensor's principal value of largest size. A coupling is the size of eQVzz/h, for the isotope's tabulated quadrupole moment Q (Stone, IAEA, INDC(NDS)-0833, 2021). A site's number counts its element's sites in the structure's order."], "caution": "Some of these results are doubtful; see the notes after them.", "values": {"sites": {"Zr1": {"Vzz_1e21_V_per_m2": 1.34, "asymmetry": 0.0, "isotope": "91Zr", "quadrupole_coupling_size_MHz": 5.71, "highest_NQR_line_MHz": 1.71}, "Zr2": {"Vzz_1e21_V_per_m2": 0.87, "asymmetry": 0.0, "isotope": "91Zr", "quadrupole_coupling_size_MHz": 3.71, "highest_NQR_line_MHz": 1.11}, "Zr3": {"Vzz_1e21_V_per_m2": -0.41, "asymmetry": 0.0, "isotope": "91Zr", "quadrupole_coupling_size_MHz": 1.74, "highest_NQR_line_MHz": 0.522}, "Ga": {"Vzz_1e21_V_per_m2": -6.1, "asymmetry": 0.0, "Vzz_axis": "along c", "isotope": "69Ga", "quadrupole_coupling_size_MHz": 25.2, "highest_NQR_line_MHz": 12.6}}}, "structure": {"cell": {"a": 3.196, "c": 12.864}, "sites": [["Zr", "1a", 0, 0, 0], ["Zr", "2g", 0, 0, 0.3542], ["Zr", "2h", 0.5, 0.5, 0.1763], ["Ga", "1d", 0.5, 0.5, 0.5]], "relaxed_in": "r²SCAN", "starting_structure": "a calculated one from the Alexandria database"}, "ground_state": {"method": "r²SCAN", "program": "dft", "energy_above_hull_meV_per_atom": 115, "magnetic_order": "none"}, "notes_on_the_results": {"notes": ["By Löwdin's projections, Ga's p orbital along the axis of Vzz holds 0.94 electrons, and the two across it 0.76 each on average. These counts move charge from anions to cations, so they compare only between sites with like neighbours, and to about 0.03 electron. In our tests an imbalance of under 0.2 electron followed the gradient poorly.", "At Zr1, Zr2 and Zr3, a coarser mesh of k-points may change the gradient by up to a quarter, or by 0.04 × 10²¹ V/m² where it is small.", "The remaining notes are on the crystal's structure and ground state.", "Another structure of this formula, one from Alexandria in space group Cmmm, lies 45 meV per atom below the crystal."]}, "run_times": {"this_property": ["r²SCAN single point with electric field gradients (6 atoms, 3,240 k-points): 12 s on 16 vCPUs (Intel Xeon).", "r²SCAN single point with electric field gradients (6 atoms, 1,452 k-points): 30 s on 4 vCPUs (Intel Xeon).", "r²SCAN single point (6 atoms, 676 k-points): 23 s on 4 vCPUs (Intel Xeon).", "Together these used 6.7 vCPU-minutes."]}}